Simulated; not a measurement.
{"formula": "CaSnO3", "space_group": "R-3", "property": "point defect", "of": {"defect": "interstitial H"}, "method": {"name": "r²SCAN supercell at one k-point, searched from several starting structures in PBEsol, corrected for its size, and set against HSE06's band edges", "program": "VASP 6.6.1, with our DFT code for the band edges and the permittivity, and pydefect 0.10.1 for the correction", "known_error": "This sort of defect wasn't checked systematically, but donors' levels deeper than 0.1 eV were 0.4 eV from measured ones on average, and anion vacancies' 0.6 eV; formation energies were 0.5 eV off for Schottky and Frenkel pairs, nearly all in halides, and a like calculation of neutral oxygen vacancies was 0.8 eV off."}, "notes": ["Charges from +1 to −1 were calculated, in a supercell of 60 atoms whose images lie 9.8 Å apart. There, at one mean-value k-point, away from Γ, VASP relaxed ten defect structures with PBEsol, and then, with r²SCAN, the best at each charge that the defect held. A relaxation stops, often at its first step in the second functional, once it is predicted to gain under 4 meV more in the first or 8 meV in the second, and that gain is counted. One that runs out of steps may have up to 50 meV left. The size correction (after Kumagai and Oba) uses a static permittivity of 10.1.", "Only its likeliest places were calculated, so a lower one may have been missed. Only the nearest neighbours are listed, so longer bonds may be left out. HSE06 often makes so wide a gap too narrow, by a few tenths of an eV or, in the widest, by over 2 eV, so levels may lie further from one edge or both than is given, and one just inside the true gap may be missed. The edges' error also passes into the formation energies of charged states, and of those with a shallow or localised carrier.", "The remaining notes are on the crystal's structure and ground state.", "A real form can lie above another if it is made at high pressure or temperature. DFT can also misrank two forms, as r²SCAN puts rutile above anatase, and hcp Co above bcc.", "The gap in r²SCAN is typically 20 to 30% too narrow, by our tests."], "caution": "Some of these results are doubtful; see the notes after them.", "structure": {"cell": {"a": 5.502, "c": 15.3}, "sites": [["Ca", "6c", 0, 0, 0.1376], ["Sn", "6c", 0, 0, 0.3456], ["O", "18f", 0.0195, 0.3885, 0.924]], "relaxed_in": "r²SCAN", "starting_structure": "a measured one from the Crystallography Open Database"}, "values": {"host_band_gap_eV": 4.79, "stable_charges": [1, 0], "further_charges_may_be_stable": true, "transition_levels": [{"charges": "+1/0", "above_valence_band_eV": null, "below_conduction_band_eV": null}], "formation_energy_with_fermi_level_at_valence_band_top_eV": {"+1": -2.17, "0": null, "-1": 6.88}, "formation_energy_with_fermi_level_in_mid_gap_eV": 0.23, "growth_for_these_energies": {"favours_the_defect": "most", "chemical_potentials_from_elements_at_0_K_eV": {"H": -0.71}, "in_equilibrium_with": ["H₂ gas at 1000 K and 1 bar"]}, "unpaired_electrons": {"+1": 0, "0": 1}}, "ground_state": {"method": "r²SCAN", "program": "our DFT code", "energy_above_hull_meV_per_atom": 13, "magnetic_order": "none"}, "notes_on_the_results": {"notes": ["Aligned by the mean electrostatic potential, HSE06's valence-band top lies 0.77 eV below r²SCAN's, and its conduction-band bottom 0.23 eV above r²SCAN's, whose gap is 3.80 eV with the supercell's settings. These values leave out spin–orbit coupling, which hardly changes the ground state's gap. Unless it is said below, a deep level stays put while those edges move, so its depth changes by that edge's shift.", "It isn't known whether the defect can turn negative.", "At a charge of +1, it has 1 O at 0.99 Å. At a charge of 0 the defect has the localised electron. 38% of its orbital is on one Sn, with 42% in all on four O nearby. The Sn's 5 bonds to O, of 2.01 to 2.09 Å, lengthen by between 0.04 and 0.16 Å.", "At a charge of −1 it or the atoms near it can rearrange, but the best such structure that was found misses being stable by 0.06 eV where it comes nearest: it has 1 Sn at 1.73 Å.", "The following capture's numbers are only for information, and aren't settled, since the energy of one of its two charges isn't. At a charge of 0 the defect can capture a hole from the valence-band top, which frees 4.20 eV. The atoms then move, by 2.3 amu^½ Å in mass-weighted distance, and give 1.40 eV to phonons, so the emission peaks at 2.80 eV. Of that relaxation, 0.36 eV is the correction for the cell's size, mostly for the ions' polarisation beyond it. The motion and its forces are only those within the cell. By the forces that set off that motion, the phonons' mean energy is 59 meV, and so the Huang–Rhys factor is 24. That makes the band 0.68 eV wide at half its height in the cold, and 0.75 eV at 300 K. The two states' parabolas cross 1.4 eV up, which is the classical barrier to capture without light. Any error in HSE06's gap passes into these energies.", "At a charge of 0 the electron is loosely trapped. In our tests such ones came out up to 1.1 eV deeper than in HSE06, so that charge's energy and levels aren't settled.", "These numbers aren't settled, and are only for information. With the Fermi level at the valence-band top, the formation energy came out at 2.03 eV at a charge of 0. A localised carrier's energy is from an orbital of the distorted cell without it, and moves with its band edge from r²SCAN to HSE06. Counted from the valence-band top, the runs put the level (+1/0) at 4.20 eV.", "H₂ is taken as no richer than at 1000 K and 1 bar, and all else is at 0 K. Steam and hydrogen's other gaseous compounds are counted only as solids at 0 K, so in a crystal that hydrogen reduces easily the true formation energy is higher. With the Fermi level less than 2.17 eV above the valence-band top its energy is below zero, so it would form until it had pushed the Fermi level back.", "The remaining notes are on the crystal's structure and ground state.", "The crystal lies 13 meV per atom above another structure of this formula, a measured one (COD 9015404) in space group Pnma."]}, "run_times": {"this_property": ["Our DFT code, HSE06 single point with band energies (10 atoms, 50 k-points, bands at 2 k-points): 24 s on 16 vCPUs (AMD EPYC).", "Our DFT code, r²SCAN single point with band energies (10 atoms, 196 k-points, bands at 4 k-points): 8 s on 4 vCPUs (AMD EPYC).", "Our DFT code, r²SCAN DFPT Γ-point phonons, permittivity and Born charges with their ground state (10 atoms, 4×4×4 k-mesh, further k-points of its own for the field's response): 13 s on 16 vCPUs (AMD EPYC).", "pydefect, finite-size charge corrections, 17 runs: 1 to 3 s each on 4 vCPUs (AMD EPYC), summing to 34 s.", "Its runs, timed or not, include those on the perfect crystal, and any on an element, but not those behind its hull of competing phases."]}}